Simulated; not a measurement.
{"formula": "Fe5RhIr6", "space_group": "Cmmm", "property": "plasma frequency and Fermi velocity", "method": {"name": "r²SCAN", "program": "The DFT code and BoltzTraP2 26.3.1", "known_error": "In our tests on 28 metals, its plasma frequencies missed the measured ones by 13% in the median and were mostly too high, most of all in the magnets Fe and FeSn, at 1.7 and 2.6 times the measured."}, "notes": ["BoltzTraP2 interpolated the bands from 3668 irreducible k-points. The sums over the Fermi surface are at 300 K, without spin–orbit coupling, averaged over magnetic domains. The plasma frequency is Drude's, unscreened. All electrons are taken to have one mean free path λ, which isn't calculated. Correlations that make electrons heavier are left out.", "These are the figures of the magnetic order that is given, and can change much with that order.", "The remaining notes are on the crystal's structure and ground state.", "r²SCAN puts the magnetic metals Cr, Fe and Co too low in energy beside many of their compounds, so one that has been made can seem unstable, most of all where that element is among its competing phases.", "r²SCAN can give a metal moments that are too large, or that the real one lacks, and can choose the wrong order."], "structure": {"cell": {"a": 3.891, "b": 11.71, "c": 7.086}, "sites": [["Fe", "2a", 0, 0, 0], ["Fe", "4i", 0, 0.3332, 0], ["Fe", "4j", 0, 0.3373, 0.5], ["Rh", "2d", 0, 0, 0.5], ["Ir", "4l", 0, 0.5, 0.24], ["Ir", "8n", 0, 0.1675, 0.246]], "relaxed_in": "r²SCAN", "starting_structure": "a calculated one from the Alexandria database"}, "values": {"plasma_frequency_eV": 3.21, "rms_fermi_velocity_1e5_m_per_s": 3.23, "resistivity_times_mean_free_path_1e-16_ohm_m2": 16.9, "lowest_plasma_frequency_eV": 2.96, "highest_plasma_frequency_eV": 3.34, "resistivity_times_mean_free_path_along_best_axis_1e-16_ohm_m2": 15.7, "resistivity_times_mean_free_path_along_worst_axis_1e-16_ohm_m2": 18.6}, "ground_state": {"method": "r²SCAN", "program": "dft", "energy_above_hull_meV_per_atom": 39, "magnetic_order": "antiferromagnetic"}, "notes_on_the_results": {"notes": ["The plasma frequency is 3.34 eV along b, 3.31 along a and 2.96 along c, with a root mean square of 3.21. On their own k-mesh, these sums have 0.51 states per eV and atom at the Fermi level.", "The resistivity times λ is 15.7 × 10⁻¹⁶ Ω m² along a, 16.6 along b and 18.6 along c, with a harmonic mean of 16.9."]}, "run_times": {"this_property": ["r²SCAN single point with band energies, 31 runs (24 atoms, 280 k-points, spin-polarised): from 80 s to 6.8 min (both of those: bands at 262 k-points) on 16 vCPUs, summing to 77 min.", "BoltzTraP2, band interpolation and Boltzmann transport, 4 runs (24 atoms): from 5 s (26 bands, 490 irreducible k-points) to 16 s (28 bands, 1,316 irreducible k-points) on 4 vCPUs (Intel Xeon), summing to 35 s.", "BoltzTraP2, band interpolation and Boltzmann transport (24 atoms, 28 bands, 3,668 irreducible k-points): 39 s on 32 vCPUs (AMD EPYC).", "Together these used 21 vCPU-hours."]}}